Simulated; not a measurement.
{"formula": "WFe4Ir", "space_group": "F-43m", "property": "optical response and colour of a metal", "method": {"name": "r²SCAN", "program": "dft", "known_error": "In our tests on 21 metals, its reflectance near 633 nm missed the measured one by 4 percentage points in the median, but by 19 to 28 in copper, TiN and AuAl₂, and in an earlier test by 38 in VN."}, "notes": ["The spectrum is that of independent particles, without local fields or spin–orbit coupling. The free electrons' damping isn't calculated, but taken as 0.1 eV. The transitions between bands are smeared by 0.1 eV, and their lifetimes, which would smooth peaks and dips, are left out.", "A reflectance is a flat surface's at normal incidence, and the colour is that of its mirror reflection in daylight. They and ε are means over polarisations. The film is free-standing and has that mean ε, and the sunlight is AM1.5G. The sphere is far smaller than the wavelength, and a value for a range is a mean over photon energy.", "These are the figures of the magnetic order that is given, and can change much with that order. The plasma energy and colour can be far off if the moments are false.", "The lowest plasmon is taken as the first energy at which ε₁ rises through zero with an ε₂ under 2, or under 5 if that zero is sharp. The strongest peak of energy loss can lie far higher. Over 8 eV ε₁ often grazes zero, so the plasmon can be many eV wide, and another zero could have counted. Its energy hasn't been tested against measurement.", "The remaining notes are on the crystal's structure and ground state.", "r²SCAN puts the magnetic metals Cr, Fe and Co too low in energy beside many of their compounds, so one that has been made can seem unstable, most of all where that element is among its competing phases.", "The magnetic orders were compared without spin–orbit coupling, which is strong on W, and can change which is lowest.", "r²SCAN can give a metal moments that are too large, or that the real one lacks, and can choose the wrong order."], "values": {"unscreened_plasma_energy_of_free_electrons_eV": 3.38, "lowest_plasmon_eV": 18.23, "interband_onset_eV": null, "reflectance_percent": {"450 nm": 58, "550 nm": 65, "633 nm": 63, "650 nm": 63}, "permittivity_at_633_nm": {"ε1": 2.8, "ε2": 40}, "interband_ε2": {"0.5 eV": 113, "0.75 eV": 82, "1 eV": 39, "1.25 eV": 33, "1.5 eV": 34, "2 eV": 40, "3 eV": 20, "5 eV": 15}, "colour_CIELAB": {"L*": 84, "a*": -3, "b*": 5, "C*": 6}, "sunlight_absorbed_by_an_opaque_piece_percent": 37, "daylight_through_a_10_nm_film_percent": 12, "absorption_of_a_small_sphere_in_water_um2_per_um3": {"400 to 700 nm": 10, "700 to 1350 nm": 3.5}, "mean_interband_ε2_from_800_to_2500_nm": 57}, "structure": {"cell": {"a": 6.686}, "sites": [["W", "4a", 0, 0, 0], ["Fe", "16e", 0.6256, 0.6256, 0.6256], ["Ir", "4c", 0.25, 0.25, 0.25]], "relaxed_in": "r²SCAN", "starting_structure": "a calculated one from the Alexandria database"}, "ground_state": {"method": "r²SCAN", "program": "dft", "energy_above_hull_meV_per_atom": 149, "magnetic_order": "ferrimagnetic"}, "notes_on_the_results": {"notes": ["The mean ε₁ first rises through zero at 0.29 eV, but with an ε₂ of 129 that is too damped to count as a plasmon. The lowest zero that is sharp, or has little loss, is the plasmon at 18.23 eV.", "Up to 8 eV, the mean ε₂ of the transitions between bands has a local peak of 115 at 0.5 eV. It is already over 1 at 0.3 eV, the lowest energy that is looked at, so no onset is given. A clear window, in which it stays under 1 just above the plasmon, is looked for only where the plasmon lies under 5 eV.", "The absorption of a small sphere of it in water has no strong, clear peak between 0.5 and 5 eV, but rises to 35 μm² per μm³ by 5 eV. The sphere's plasmon needs ε₁ near −3.5 and a small ε₂."]}, "run_times": {"this_property": ["r²SCAN single point with independent-particle optics (6 atoms, 11×11×11 k-mesh, 108 bands, k·p interpolation between the k-points, spin-polarised): 1.9 min on 4 vCPUs (AMD EPYC)."]}}